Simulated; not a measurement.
{"formula": "Ta4CN3", "space_group": "Pm-3m", "property": "thermal expansion", "method": {"name": "harmonic phonons by finite displacements in r²SCAN", "program": "Our DFT code for the forces and phonopy 4.13 for the interpolation, with our own scripts for the force constants and sums", "known_error": "In our tests of r²SCAN, 11 of 136 crystals with a measured structure had an imaginary mode, and in 7 crystals whose lowest mode was at 20i to 73i cm⁻¹, VASP's lay within 9 cm⁻¹ of it."}, "notes": ["The electrons are smeared by 0.15 eV, which weakens any anomaly that comes from the Fermi surface.", "In a metal an imaginary mode can depend on the functional: in our test on a compound without moments, one of about 70i cm⁻¹ in r²SCAN was a real 75 in PBEsol.", "The k-points can move a metal's low modes far: in our tests a denser mesh raised one by half in one metal, and made a large imaginary one real in another.", "The values leave out spin–orbit coupling."], "caution": "Some of these results are doubtful; see the notes after them.", "structure": {"cell": {"a": 4.412}, "sites": [["Ta", "1a", 0, 0, 0], ["Ta", "3c", 0, 0.5, 0.5], ["C", "1b", 0.5, 0.5, 0.5], ["N", "3d", 0.5, 0, 0]], "relaxed_in": "r²SCAN", "starting_structure": "an ordered model of a disordered alloy, made by putting other elements into a structure from the Materials Project or the Crystallography Open Database and relaxing it with the learned potential PET-OMat"}, "values": {"mean_linear_expansion_at_300_K_1e-6_per_K": null}, "ground_state": {"method": "r²SCAN", "program": "our DFT code", "energy_above_hull_meV_per_atom": 284, "magnetic_order": "none"}, "notes_on_the_results": {"notes": ["No expansion was calculated, since the quasi-harmonic approximation needs every phonon to be real.", "The imaginary modes weren't calculated again with more k-points, although too few can make one where the bands are steep.", "There are imaginary modes at 4 of the 5 wavevectors that were calculated. The lowest calculated mode is 192i cm⁻¹ at Γ. It has 81% of its kinetic energy on Ta and 18% on N. N moves furthest. So the crystal, as calculated, would distort at 0 K, unless zero-point motion prevents it. Heat can make such a structure stable, which harmonic phonons can't show."]}, "run_times": {"this_property": ["Our DFT code, r²SCAN single point (8 atoms, 1,024 k-points): 9 s on 4 vCPUs (AMD EPYC).", "Our DFT code, r²SCAN single point, 13 runs: from 11 s (8 atoms, 1,024 k-points) to 70 s (32 atoms, 256 k-points) on 16 vCPUs (AMD EPYC), summing to 7.4 min.", "phonopy, phonon spectrum and thermal properties from given force constants (8 atoms): 2 s on 4 vCPUs (AMD EPYC).", "phonopy, phonon density of states from given force constants (8 atoms): 2 s on 4 vCPUs (AMD EPYC).", "Together these used 2.0 vCPU-hours."]}}